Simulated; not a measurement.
{"formula": "Cd(BF4)2", "space_group": "C2/c", "property": "relaxed structure and formation energy", "method": {"name": "r²SCAN", "program": "dft", "known_error": "On oxides and halides in our tests, it missed measured formation enthalpies by 0.07 eV per atom and volumes by 1% on average. Its competing phases and elements may have used any of our builds. Put on one zero, their energies agreed within 0.13 meV per atom in nine of ten, but about one magnetic run in fifty ended in another state."}, "notes": ["The hull is built from a list of measured and predicted phases of these elements, in the same method. Most of those were relaxed by a learned potential and then loosely by DFT, which in a few left the potential's cell as it was.", "A label such as F1 counts that element's sites, in the structure's order.", "The formation energy is relative to hcp Cd, α-rhombohedral B and F₂ molecules.", "The gap of a halide in r²SCAN is typically 25 to 35% too narrow, by our tests."], "caution": "Some of these results are doubtful; see the notes after them.", "values": {"formation_energy_eV_per_atom": -2.923, "energy_above_hull_meV_per_atom": 20, "cohesive_energy_eV_per_atom": 4.79, "band_gap_eV": 6.72, "gap_is_direct": true, "least_direct_gap_eV": 6.72, "density_g_per_cm3": 3.42, "volume_Å3_per_atom": 12.63, "magnetic_order": "none", "dimensions_of_bonding": 3, "is_polar": false, "nearest_neighbours_Å": {"B–F": 1.4, "Cd–F": 2.29}, "neighbours": {"Cd": "8 F (4 at 2.29, 2 at 2.33 and 2 at 2.45 Å)", "B": "4 F (3 at 1.40 and 1 at 1.41 Å)", "F1": "1 B at 1.40 Å and 1 Cd at 2.45 Å (B–F–Cd 96°)", "F2": "1 B at 1.40 Å and 1 Cd at 2.33 Å (B–F–Cd 134°)", "F3": "1 B at 1.41 Å and 1 Cd at 2.29 Å (B–F–Cd 102°)", "F4": "1 B at 1.40 Å and 1 Cd at 2.29 Å (B–F–Cd 143°)"}, "lowest_mixture_of_other_formulas": [{"formula": "Cd(BF4)F", "space_group": "C2/c", "share_of_atoms": 0.636, "formation_energy_eV_per_atom": -2.8, "structure_is_from": "Alexandria"}, {"formula": "BF3", "space_group": "P2_1/c", "share_of_atoms": 0.364, "formation_energy_eV_per_atom": -2.998, "structure_is_from": "the Materials Project"}], "energy_above_that_mixture_meV_per_atom": -51}, "measured": ["Measured on CdB2F8 (Pbca): volume 12.00 Å³/atom (293 K, diffraction)."], "structure": {"cell": {"a": 8.963, "b": 6.655, "c": 9.565, "beta": 103.1}, "sites": [["Cd", "4e", 0, 0.1687, 0.25], ["B", "8f", 0.2084, 0.0127, 0.5887], ["F", "8f", 0.1107, 0.1234, 0.6542], ["F", "8f", 0.1381, 0.452, 0.3456], ["F", "8f", 0.1713, 0.1911, 0.1051], ["F", "8f", 0.1839, 0.0606, 0.4423]], "relaxed_in": "r²SCAN", "before_relaxation": {"source": "a calculated one from the Alexandria database", "space_group": "C2/c", "cell": {"a": 9.599, "b": 6.851, "c": 9.71, "beta": 108.09}, "sites": [["Cd", "4e", 0, 0.203, 0.25], ["B", "8f", 0.2003, 0.0193, 0.5763], ["F", "8f", 0.1264, 0.1668, 0.6202], ["F", "8f", 0.1442, 0.4613, 0.3623], ["F", "8f", 0.1584, 0.1671, 0.1183], ["F", "8f", 0.1664, 0.0192, 0.4213]]}}, "notes_on_the_results": {"notes": ["DFT reaches this structure both by itself and after a learned potential has taken the relaxation's first steps. No distortion of lower symmetry was looked for, except any that an order of spins or orbitals brings, so the crystal may be unstable against one.", "The crystal's relaxation moved far from the starting structure.", "Through its 8 F, Cd shares edges with 2 B, and corners with 4 B. Through its 4 F, B shares an edge with 1 Cd, and corners with 2 Cd.", "The crystal lies 20 meV per atom above another structure of this formula, one from the Materials Project in space group Pbca. That structure has a formation energy of −2.943 eV per atom and 11.8 Å³ per atom, and is listed with 88 atoms in its primitive cell. On its own mesh of k-points, that structure's gap is 6.8 eV in r²SCAN. The Materials Project or the COD lists a sample in that space group.", "No moments survive from a start with parallel spins.", "The band gap is direct, at Γ."]}, "run_times": {"relaxation_and_ground_state": ["The learned potential PET-MAD, first guess at the structure, which DFT may not use (22 atoms): 18 s on 4 vCPUs (AMD EPYC).", "r²SCAN single point, 2 runs (22 atoms, spin-polarised): 25 s (36 k-points) and 25 s (30 k-points) on 4 vCPUs (Intel Xeon).", "r²SCAN single point (22 atoms, 147 k-points): 7 s on 16 vCPUs (AMD EPYC).", "r²SCAN relaxation, 3 runs (22 atoms): from 4 s (24 k-points, 2 steps) to 12 s (36 k-points, 7 steps) on 16 vCPUs (Intel Xeon), summing to 25 s.", "r²SCAN single point with band energies, 2 runs (22 atoms, 36 k-points): 10 s (bands at 41 k-points) and 17 s (bands at 77 k-points) on 16 vCPUs (Intel Xeon).", "Together these used 20 vCPU-minutes."]}}